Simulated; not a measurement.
{"formula": "Y3MnIr8", "space_group": "R3m", "property": "magnetic ground state among collinear orders", "method": {"name": "r²SCAN", "program": "dft", "known_error": "On metals of V to Ni other than oxides and halides in our tests, it told rightly whether a magnet has a net moment or is an antiferromagnet in 82 of 96, made strong magnets' net moments 14% too large on average, and gave moments to 13 of 22 that have no magnetic order. Its competing phases and elements may have used any of our builds. Put on one zero, their energies agreed within 0.13 meV per atom in nine of ten, but about one magnetic run in fifty ended in another state."}, "notes": ["The moments are spins alone, and a site's is that within a sphere whose radius is about 0.4 of its atom's shortest bond.", "A label such as Ir4 counts that element's sites, in the structure's order.", "The values with spin–orbit coupling rest on a further run, with no atom moved and the spins started along c. All the others leave it out.", "Plain r²SCAN's moments in the antiferromagnetic metals that we tested were about right where the measured ones are large, but 1 to 2 μB too high where those are about 2 μB or less. Plain r²SCAN also gives moments, small or large, to many metals that have no magnetic order."], "caution": "Some of these results are doubtful; see the notes after them.", "values": {"magnetic_order": "antiferromagnetic", "kind_of_order_is_decided_in_this_method": true, "net_moment_μB_per_formula_unit": 0.0, "site_moments_μB": {"Mn": [4.39, -4.39], "Ir4": [0.03, -0.03, 0.0]}, "with_spin_orbit": {"sizes_of_spin_moments_μB": {"Mn": 4.39}}, "without_it_on_the_same_k_points": {"sizes_of_spin_moments_μB": {"Mn": 4.39}}, "list_of_orders": [{"order": "the ground state's order (spins opposed in 2/3 of the Mn–Mn pairs at 5.29 Å and 1/3 at 9.15 Å)", "energy_meV_per_magnetic_atom": -9.2}, {"order": "spins opposed in 2/3 of the Mn–Mn pairs at 5.29 Å and 2/3 at 9.15 Å", "energy_meV_per_magnetic_atom": -8.0}, {"order": "parallel spins", "energy_meV_per_magnetic_atom": 0}, {"order": "spins opposed in none of the Mn–Mn pairs at 5.29 Å and all at 9.15 Å", "energy_meV_per_magnetic_atom": 0.8}]}, "structure": {"cell": {"a": 5.29, "c": 25.89}, "sites": [["Y", "3a", 0, 0, 0], ["Y", "3a", 0, 0, 0.1277], ["Y", "3a", 0, 0, 0.5085], ["Mn", "3a", 0, 0, 0.6324], ["Ir", "3a", 0, 0, 0.3152], ["Ir", "3a", 0, 0, 0.8155], ["Ir", "9b", 0.1671, 0.8329, 0.3981], ["Ir", "9b", 0.1667, 0.8333, 0.8998]], "relaxed_in": "r²SCAN", "starting_structure": "a calculated one from the Alexandria database"}, "ground_state": {"method": "r²SCAN", "program": "dft", "energy_above_hull_meV_per_atom": 58}, "notes_on_the_results": {"notes": ["By their coarse meshes of k-points, the list's energies can be several meV off.", "Spins are opposed in 2/3 of the Mn–Mn pairs at 5.29 Å. The spins form alternating (101) layers, 4.5 Å apart.", "This is the lowest state found from four collinear starts. The list's distances and energies, per Mn, are from rougher runs with fewer k-points, on the structure relaxed from parallel spins. With the full k-points, and relaxed only where that promised a gain, this state lies 8.9 meV per Mn below parallel spins. Relaxing this order promised next to no gain, so its structure is the one to which the parallel start relaxed.", "By our own fit to the orders' energies, the Mn–Mn pairs at 5.29 Å favour opposed spins, yet this order has 1/3 of them parallel. So a non-collinear order, which this search leaves out, may be lower."]}}